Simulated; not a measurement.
{"reaction": "Ge(guan)2 → Ge(guan) + guan", "what": "Loss of guan from bis(N,N'-diisopropyl-2-dimethylamidoguanidinato)germanium as a radical, in the gas", "ligands": {"guan": "N,N'-diisopropyl-2-dimethylamidoguanidinato"}, "about": "Each species is calculated as one uncharged molecule in vacuum, in its lowest form found, whatever its form in a real solid, liquid or vapour. Molecules are chosen to fill series, and some have never been made.", "series": ["Loss of guan from M(guan)2 as a radical, in the gas", "Loss of X from GeX2 as a radical, in the gas"], "method": {"program": "The DFT code, in Gaussian basis sets, with all electrons and scalar relativity (X2C).", "structures": "Shapes, conformers and spins were searched with the learned potential OrbMol-v2. The lowest few of each spin were then relaxed in PBE0-D3(BJ), which also gave the harmonic vibrations. That used x2c-TZVPPall on C and H, and the energies' basis on other atoms.", "energies": "Single points on those structures, each with a search for lower electronic states, in x2c-TZVPPall (quadruple zeta from K on) with added diffuse functions, and with no counterpoise correction. Open shells are unrestricted, and so is a singlet where that lowers it. Each species has the spin that is lowest in ωB97M-V, which is the main method. ωB97M(2) is a double hybrid.", "thermal_terms": "An ideal gas at 1 bar, of rigid rotors with PBE0-D3(BJ)'s unscaled harmonic vibrations. The entropy of modes under about 100 cm⁻¹ is damped by Grimme's formula. Only one conformer counts, so entropies and free energies of floppy molecules are rough. All the methods share these terms, and the spin–orbit shift.", "charges_and_bond_orders": "Intrinsic charges and spin populations come from the DFT code's own form of intrinsic atomic orbitals, and bond orders are Wiberg–Mayer indices in similar orbitals.", "spin_orbit_coupling": "Only degenerate radicals' first-order lowering is counted, from their PBE0 orbitals, or for a free atom from the DFT code's built-in PBE atom."}, "check_against_measurements": "This reaction counts as unchecked, as the check had too few cases like it. On 36 measured main-group bond enthalpies (nearly all to H, halogens or alkyls, and none of them to Ga or In), ωB97M-V is off by a mean of 10 kJ/mol (3.1%), and passes the marks that were set beforehand.", "check_of_the_search": "Of 139 random reactions that were searched again, with 2.5 times the effort and other random starts, 0 of 263 species and 2 of 32 saddles came out over 4 kJ/mol lower. The largest fall in a barrier was 41 kJ/mol (13%). The reaction enthalpies moved by a mean of 0.1 kJ/mol (0.04%). That leaves out 1 whose repeat hadn't ended.", "products_less_reactants": {"enthalpy_at_298_K_kJ_per_mol": {"ωB97M-V": 294.6, "PBE0-D3(BJ)": 275.9, "r²SCAN-D4": 262.8, "ωB97M(2)": 299.3}, "agreement": "The 4 values agree on its sign. They span 37 kJ/mol, or 12% of ωB97M-V's.", "its_parts_kJ_per_mol": {"ωB97M-V electronic energy": 305.5, "spin–orbit shift": 0.0, "PBE0-D3(BJ) zero-point energy": -11.3, "heating to 298 K": 0.4}, "PBE0-D3(BJ)_entropy_at_298_K_J_per_mol_K": 230, "ωB97M-V_Gibbs_energy_at_1_bar_kJ_per_mol": {"298 K": 226, "500 K": 179, "700 K": 132}, "D3(BJ)_dispersion's_part_of_PBE0's_value_kJ_per_mol": 42.1}, "the_broken_bond_in_PBE0-D3(BJ)": {"ligand": "guan", "binds": "by 2 of its 2 possible donor atoms", "distances_Å": {"Ge–N": [1.979, 2.405]}, "sum_of_those_bonds'_orders": 0.97, "ligand's_intrinsic_charge_e": -0.3, "ligand's_Bader_charge_e": -0.6, "electronic_energy_to_part_the_unrelaxed_fragments_kJ_per_mol": 370, "their_relaxation_afterwards_kJ_per_mol": {"the rest": -21, "the ligand": -63}}, "ceilings_on_the_rate": {"method": "A rough ceiling, as no path was searched: the equilibrium constant, times the rate at which the two products would rejoin if every collision of hard spheres 5 Å across did so, and at most kT/h. A barrier to rejoining, a change of spin or the need to line up makes the real rate lower, perhaps by powers of ten. It's the forward rate alone, in the high-pressure limit, so a small molecule at a reactor's pressure can be far slower, and a surface far faster. The rates aren't checked against measurements, and an error of 10 kJ/mol changes one 8-fold at 300 °C. The methods share their entropies, whose error can be tenfold too, and isn't in the spread.", "200 °C": {"log10_of_the_rate_per_s": {"ωB97M-V": -10.8, "PBE0-D3(BJ)": -8.8, "r²SCAN-D4": -7.3, "ωB97M(2)": -11.3}, "spread_across_methods_in_powers_of_ten": 4.0, "in_ωB97M-V": {"set_by": "the products' parting", "ΔH_kJ_per_mol": 293, "log10_of_the_prefactor_of_exp(−ΔH/RT)_per_s": 21.5}}, "300 °C": {"log10_of_the_rate_per_s": {"ωB97M-V": -5.2, "PBE0-D3(BJ)": -3.5, "r²SCAN-D4": -2.3, "ωB97M(2)": -5.6}, "spread_across_methods_in_powers_of_ten": 3.3, "in_ωB97M-V": {"set_by": "the products' parting", "ΔH_kJ_per_mol": 292, "log10_of_the_prefactor_of_exp(−ΔH/RT)_per_s": 21.4}}, "400 °C": {"log10_of_the_rate_per_s": {"ωB97M-V": -1.2, "PBE0-D3(BJ)": 0.2, "r²SCAN-D4": 1.3, "ωB97M(2)": -1.6}, "spread_across_methods_in_powers_of_ten": 2.8, "in_ωB97M-V": {"set_by": "the products' parting", "ΔH_kJ_per_mol": 290, "log10_of_the_prefactor_of_exp(−ΔH/RT)_per_s": 21.3}}}, "species": [{"species": "Ge(guan)2", "name": "bis(N,N'-diisopropyl-2-dimethylamidoguanidinato)germanium", "formula": "C18H40GeN6", "spin": "singlet", "spins_tried": ["singlet", "triplet"], "starts_relaxed": {"by the learned potential": 54, "by DFT, until clearly higher": 4}, "in_PBE0-D3(BJ)": {"bonds_to_the_centre": [{"ligand": "guan", "count": 1, "binds": "by 2 of its 2 possible donor atoms", "distances_Å": {"Ge–N": [2.011, 2.183]}, "sum_of_those_bonds'_orders": 1.08, "ligand's_intrinsic_charge_e": -0.23}, {"ligand": "guan", "count": 1, "binds": "by 2 of its 2 possible donor atoms", "distances_Å": {"Ge–N": [1.979, 2.405]}, "sum_of_those_bonds'_orders": 0.97, "ligand's_intrinsic_charge_e": -0.3}], "angles_degrees": {"N–Ge–N": [60, 63, 94, 98, 102, 146]}, "centre's_charge_e": {"intrinsic": 0.53, "Bader": 1.17}, "dipole_moment_D": 2.01, "highest_filled_level_eV": -5.26, "orbital_gap_eV": 4.98, "zero_point_energy_kJ_per_mol": 1524.7, "entropy_at_298_K_J_per_mol_K": 824, "strongest_harmonic_infrared_bands_[cm⁻¹,km/mol]": [[1448, 195], [1488, 215], [1543, 584], [1596, 835], [2998, 227]], "atoms_Å": "Ge 0.000 0.000 0.000; C -1.491 3.350 -0.972; C -0.107 2.905 -1.421; C 0.977 3.545 -0.567; N 0.027 1.464 -1.379; C 0.143 0.655 -2.422; N 0.500 1.082 -3.679; C 1.571 2.020 -3.895; C 0.017 0.409 -4.852; N -0.102 -0.614 -2.092; C 0.685 -1.687 -2.691; C 2.186 -1.454 -2.545; C 0.299 -3.008 -2.051; H -1.557 4.441 -0.981; H -2.256 2.956 -1.640; H -1.685 2.993 0.040; H 0.019 3.232 -2.457; H 0.883 4.633 -0.566; H 1.974 3.283 -0.926; H 0.885 3.188 0.459; H 2.366 1.551 -4.489; H 2.000 2.325 -2.944; H 1.234 2.913 -4.433; H -0.286 1.151 -5.598; H -0.853 -0.193 -4.597; H 0.775 -0.239 -5.311; H 0.460 -1.772 -3.761; H 2.497 -0.525 -3.025; H 2.454 -1.395 -1.487; H 2.752 -2.271 -2.997; H 0.421 -2.956 -0.966; H 0.933 -3.813 -2.427; H -0.737 -3.268 -2.265; C -3.007 -2.092 -0.589; C -3.119 -0.616 -0.254; C -3.416 0.198 -1.506; N -1.928 -0.136 0.425; C -1.978 0.601 1.548; N -3.030 0.460 2.436; C -3.587 1.583 3.134; C -3.530 -0.832 2.818; N -0.949 1.395 1.714; C -0.509 1.795 3.036; C -0.492 3.311 3.178; C 0.882 1.230 3.294; H -2.201 -2.243 -1.305; H -2.790 -2.689 0.298; H -3.935 -2.459 -1.034; H -3.962 -0.478 0.429; H -2.583 0.126 -2.206; H -4.317 -0.177 -1.998; H -3.574 1.247 -1.255; H -3.214 2.507 2.698; H -3.347 1.584 4.206; H -4.679 1.575 3.038; H -3.401 -0.988 3.897; H -4.596 -0.947 2.589; H -2.978 -1.610 2.296; H -1.176 1.383 3.805; H 0.202 3.751 2.459; H -1.475 3.746 2.994; H -0.171 3.604 4.180; H 1.584 1.598 2.543; H 1.245 1.527 4.281; H 0.878 0.141 3.236"}}, {"species": "Ge(guan)", "name": "(N,N'-diisopropyl-2-dimethylamidoguanidinato)germanium", "formula": "C9H20GeN3", "spin": "doublet", "⟨S²⟩_in_ωB97M-V": 0.754, "spins_tried": ["doublet", "quartet"], "starts_relaxed": {"by the learned potential": 66, "by DFT, until clearly higher": 4}, "in_PBE0-D3(BJ)": {"bonds_to_the_centre": [{"ligand": "guan", "count": 1, "binds": "by 2 of its 2 possible donor atoms", "distances_Å": {"Ge–N": [2.019, 2.019]}, "sum_of_those_bonds'_orders": 1.34, "ligand's_intrinsic_charge_e": -0.14}], "angles_degrees": {"N–Ge–N": [65]}, "centre's_charge_e": {"intrinsic": 0.14, "Bader": 0.56}, "centre's_intrinsic_spin_population": 0.92, "dipole_moment_D": 4.73, "highest_filled_level_eV": -3.58, "orbital_gap_eV": 2.81, "zero_point_energy_kJ_per_mol": 761.0, "entropy_at_298_K_J_per_mol_K": 541, "strongest_harmonic_infrared_bands_[cm⁻¹,km/mol]": [[1521, 344], [1610, 380], [3012, 104], [3021, 108], [3123, 146]], "atoms_Å": "Ge 0.000 0.000 0.000; C -2.696 -1.537 1.436; C -1.783 -2.512 0.716; C -0.931 -3.302 1.701; N -0.966 -1.759 -0.218; C 0.008 -2.269 -0.975; N 0.012 -3.520 -1.513; C 1.239 -4.237 -1.741; C -1.210 -4.188 -1.875; N 0.976 -1.364 -1.124; C 1.796 -1.200 -2.311; C 2.704 -0.003 -2.096; C 0.946 -1.031 -3.564; H -2.104 -0.821 2.013; H -3.357 -2.063 2.126; H -3.307 -0.980 0.724; H -2.420 -3.217 0.169; H -0.292 -4.021 1.183; H -0.289 -2.621 2.265; H -1.560 -3.851 2.405; H 1.123 -5.271 -1.403; H 2.042 -3.782 -1.164; H 1.525 -4.255 -2.799; H -1.090 -4.658 -2.856; H -2.017 -3.461 -1.947; H -1.494 -4.967 -1.158; H 2.436 -2.079 -2.446; H 2.108 0.906 -1.973; H 3.314 -0.135 -1.201; H 3.365 0.139 -2.952; H 1.575 -0.895 -4.445; H 0.310 -1.903 -3.730; H 0.300 -0.156 -3.458"}}, {"species": "guan", "name": "the neutral radical of the N,N'-diisopropyl-2-dimethylamidoguanidinato ligand", "formula": "C9H20N3", "smiles": "CC(C)[N]C(=NC(C)C)N(C)C", "spin": "doublet", "⟨S²⟩_in_ωB97M-V": 0.786}], "run_times": ["search over shapes, conformers and spins, with the learned potential OrbMol-v2, 3 runs (32 to 65 atoms): 256 to 1,540 s each on 4 vCPUs (AMD EPYC).", "PBE0-D3(BJ) relaxations and vibrations, in the DFT code (65 atoms): 2,168 s on 32 vCPUs (AMD EPYC).", "single points in four functionals, with PBE0's charges and bond orders, in the DFT code (65 atoms): 909 s on 32 vCPUs (Intel Xeon).", "PBE0-D3(BJ) relaxations and vibrations, in the DFT code, 2 runs (32 to 33 atoms): 231 to 1,236 s each on 16 vCPUs (AMD EPYC, Intel Xeon).", "single points in four functionals, with PBE0's charges and bond orders, in the DFT code, 2 runs (32 to 33 atoms): 90 to 312 s each on 16 vCPUs (AMD EPYC).", "PBE0-D3(BJ) single points of the two unrelaxed fragments, in the DFT code (33 atoms): 41 s on 16 vCPUs (AMD EPYC)."]}